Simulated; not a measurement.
{"formula": "CoNi2B", "space_group": "Cmcm", "property": "optical response and colour of a metal", "method": {"name": "r²SCAN", "program": "dft", "known_error": "In our tests on 21 metals, its reflectance near 633 nm missed the measured one by 4 percentage points in the median, but by 19 to 28 in copper, TiN and AuAl₂, and in an earlier test by 38 in VN."}, "notes": ["The spectrum is that of independent particles, without local fields or spin–orbit coupling. The free electrons' damping isn't calculated, but taken as 0.1 eV. The transitions between bands are smeared by 0.1 eV, and their lifetimes, which would smooth peaks and dips, are left out.", "A reflectance is a flat surface's at normal incidence, and the colour is that of its mirror reflection in daylight. They and ε are means over polarisations. The film is free-standing and has that mean ε, and the sunlight is AM1.5G. The sphere is far smaller than the wavelength, and a value for a range is a mean over photon energy.", "These are the figures of the magnetic order that is given, and can change much with that order. The plasma energy and colour can be far off if the moments are false.", "The lowest plasmon is taken as the first energy at which ε₁ rises through zero with an ε₂ under 2, or under 5 if that zero is sharp. The strongest peak of energy loss can lie far higher. Over 8 eV ε₁ often grazes zero, so the plasmon can be many eV wide, and another zero could have counted. Its energy hasn't been tested against measurement.", "The remaining notes are on the crystal's structure and ground state.", "r²SCAN puts the magnetic metals Cr, Fe and Co too low in energy beside many of their compounds, so one that has been made can seem unstable, most of all where that element is among its competing phases.", "r²SCAN can give a metal moments that are too large, or that the real one lacks, and can choose the wrong order."], "values": {"unscreened_plasma_energy_of_free_electrons_eV": 4.95, "least_unscreened_plasma_energy_over_polarisations_eV": 4.77, "polarisation_of_plasmon_and_onset": "none, as they are those of the mean ε", "lowest_plasmon_eV": 16.5, "interband_onset_eV": null, "reflectance_percent": {"450 nm": 51, "550 nm": 56, "633 nm": 63, "650 nm": 64}, "permittivity_at_633_nm": {"ε1": -8.8, "ε2": 19}, "interband_ε2": {"0.5 eV": 60, "0.75 eV": 48, "1 eV": 44, "1.25 eV": 37, "1.5 eV": 27, "2 eV": 18, "3 eV": 12, "5 eV": 6.8}, "plasmonic_quality_−ε1/ε2_at_633_nm": 0.46, "colour_CIELAB": {"L*": 80, "a*": 4, "b*": 7, "C*": 8}, "sunlight_absorbed_by_an_opaque_piece_percent": 37, "daylight_through_a_10_nm_film_percent": 28, "width_of_hyperbolic_range_eV": 0.0, "absorption_of_a_small_sphere_in_water_um2_per_um3": {"400 to 700 nm": 18, "700 to 1350 nm": 4.3}, "mean_interband_ε2_from_800_to_2500_nm": 42}, "structure": {"cell": {"a": 2.788, "b": 8.111, "c": 6.545}, "sites": [["Co", "4c", 0, 0.0726, 0.25], ["Ni", "8f", 0, 0.3608, 0.0638], ["B", "4c", 0, 0.7616, 0.25]], "relaxed_in": "r²SCAN", "starting_structure": "a calculated one from the Alexandria database"}, "ground_state": {"method": "r²SCAN", "program": "dft", "energy_above_hull_meV_per_atom": 71, "magnetic_order": "ferromagnetic"}, "notes_on_the_results": {"notes": ["The free electrons' plasma energy is 4.95 eV (5.1 along a, 5.0 along b and 4.8 along c). The mean ε₁ first rises through zero at 5.59 eV, but with an ε₂ of 5.8 that is too damped to count as a plasmon. The lowest zero that is sharp, or has little loss, is the plasmon at 16.50 eV.", "The mean ε₂ of the transitions between bands is already over 1 at 0.3 eV, the lowest energy that is looked at, so no onset is given. A clear window, in which it stays under 1 just above the plasmon, is looked for only where the plasmon lies under 5 eV.", "At 633 nm, depending on the polarisation, it reflects 64% along a, 65% along b and 61% along c, a contrast of 4 points.", "The absorption of a small sphere of it in water has no strong, clear peak between 0.5 and 5 eV, but rises to 70 μm² per μm³ by 5 eV. The sphere's plasmon needs ε₁ near −3.5 and a small ε₂.", "From 6.20 eV to 8 eV, the highest that is looked at, ε₁ is negative for one polarisation and positive for another, and that is the widest of several such stretches. But to count as hyperbolic it has to be larger in size than ε₂ in both, and no such range is 0.05 eV wide. Within that stretch it comes nearest at 6.84 eV, where ε is 0.62 + 5.5i along a, −1.6 + 6.5i along b and −1.4 + 6.0i along c."]}, "run_times": {"this_property": ["r²SCAN single point with independent-particle optics (8 atoms, 1,200 k-points, 600-point k-mesh for the optics, 117 bands, k·p interpolation between the k-points, spin-polarised): 87 s on 16 vCPUs (Intel Xeon)."]}}